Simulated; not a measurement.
{"formula": "Cs3Ca2F7", "space_group": "I4/mmm", "property": "effective masses", "method": {"name": "r²SCAN without spin–orbit coupling or phonons, as the bare bands' conductivity masses, averaged over each edge's carriers at 300 K", "program": "The DFT code and BoltzTraP2 26.3.1", "known_error": "We have no test on bands as narrow as its holes', whose masses depend strongly on the functional, and whose real carriers often hop as small polarons, while in our tests the electrons' masses of 12 semiconductors were 8% off HSE06's."}, "notes": ["A carrier's mass is the harmonic mean over directions.", "The distance to the next band is the least at one k-point, among the states within 0.1 eV of the edge.", "Values are capped at 50 mₑ. A heavier mass is only rough, and the interpolation's noise can make it far too light.", "Coordinates of k are in the reciprocal axes of the conventional cell.", "The remaining notes are on the crystal's structure and ground state.", "The gap of a halide in r²SCAN is typically 25 to 35% too narrow, by our tests."], "structure": {"cell": {"a": 4.504, "c": 23.889}, "sites": [["Cs", "2a", 0, 0, 0], ["Cs", "4e", 0, 0, 0.1871], ["Ca", "4e", 0, 0, 0.4049], ["F", "2b", 0, 0, 0.5], ["F", "4e", 0, 0, 0.3112], ["F", "8g", 0, 0.5, 0.0948]], "relaxed_in": "r²SCAN", "starting_structure": "a calculated one, made by putting other elements into a structure from the Materials Project or the Crystallography Open Database and relaxing it with the learned potential PET-OMat"}, "values": {"electron_mass_mₑ": 0.54, "electron_masses_by_direction_mₑ": {"in the ab plane": 0.48, "along c": 0.71}, "electron_density_of_states_mass_mₑ": 0.53, "effective_density_of_conduction_states_at_300_K_per_cm3": 9.8e+18, "conduction_bottom_at": "Γ", "distance_to_the_next_conduction_band_eV": 0.38, "hole_mass_mₑ": 4.5, "hole_masses_by_direction_mₑ": {"in the ab plane": 3.0, "along c": "over 50"}, "hole_density_of_states_mass_mₑ": 11, "effective_density_of_valence_states_at_300_K_per_cm3": 9.3e+20, "valence_top_at": "zone-boundary point k = (0.5, 0.5, 0)", "distance_to_the_next_valence_band_eV": 0.0}, "ground_state": {"method": "r²SCAN", "program": "dft", "energy_above_hull_meV_per_atom": 0, "magnetic_order": "none"}, "notes_on_the_results": {"notes": ["Holes, whose edge lies at the zone-boundary point k = (0.5, 0.5, 0): 2.98 mₑ in the ab plane and 280 along c, with a harmonic mean of 4.45. Their density-of-states mass, with all bands and valleys, is 11.1 mₑ. Two bands meet at the edge, to within 5 meV."]}, "run_times": {"this_property": ["r²SCAN single point with band energies (12 atoms, 49 k-points, bands at 30 k-points): 17 s on 4 vCPUs (Intel Xeon).", "r²SCAN single point with band energies, 4 runs (12 atoms, 49 k-points): from 7 s (bands at 157 k-points) to 27 s (bands at 320 k-points) on 16 vCPUs, summing to 50 s.", "BoltzTraP2, band interpolation and Boltzmann transport (12 atoms, 12 bands, 394 irreducible k-points): 5 s on 4 vCPUs (AMD EPYC).", "Together these used 15 vCPU-minutes."]}}